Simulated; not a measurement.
{"material": "amorphous SiO₂/largely crystalline HfO₂ with an oxide layer of P, at 10.9×10¹⁴ cations/cm²", "family": "thinner and thicker dipole layers between amorphous silica and largely crystalline hafnia", "design": {"dopant": "P", "codopant": null, "share": 50, "cations": 12}, "added_cations_1e14_per_cm2": {"P": 10.88}, "method": "Learned potentials made this structure. NEP89 quenched the two films, and PET-MAD relaxed them, and then, with every mass set to 25 u, melted the middle of the stack at 5000 K, held it at 3200 K for 4.5 ps, cooled it to 1400 K in 9 ps and then to 100 K, and relaxed it. r²SCAN at 500 eV (PAW, Γ point, dipole correction) then relaxed it for up to 12 steps, towards 0.12 eV/Å. Atoms tagged 0 stayed where the potentials put them, and those tagged 2 moved as one body. The undoped stacks' and crystalline oxides' values were calculated beforehand in the DFT code, with the same PAW files. A threshold shift is the vacuum step of a blank, which is the same stack with a layer of HfO₂, less this stack's. In trials with P alone, at eight cations a cell, no chain of bonds joined the silica to the hafnia in 3 of 16 cells. The shift of such a cell is that of two separate faces with the oxide between them, and not of a bonded gate stack. The blank's layer has as many cations as this one. What HSE06 adds to the blank is taken from a blank with eight. No cell was tested for whether bonds still join the silica to the hafnia.", "check_against_measurements": "At this dose the method failed its check. With La, Al and Y, mean shifts from the blank were 0.37 V off, where predicting no shift gives 0.29, though the three came out in the measured order. From the stack with no layer, which wasn't the check's zero, they were 0.20 V off. The measured values were interpolated or scaled from other doses, and the other elements and quantities are unchecked at this one. No measured shift was compared for P.", "limits": "There is no silicon channel, gate metal or fixed charge, and the layer was put at the interface by hand. The potentials have no explicit long-range electrostatics. PET-MAD's energies favour large dipoles more than r²SCAN's do, so it probably exaggerates differences between layers. The slab's free faces can set its gap. The melt's height is fixed by an assumed volume for each oxide, which the added thickness mostly repeats.", "note": "This is one small glass. Its step scatters from glass to glass by 0.6 to 1.2 V, depending on the layer, so only the mean of many is a prediction. A state's shares are as the DFT code divides it among the atoms, and another division would give other shares.", "zero_of_the_shifts": "The blank only adds HfO₂ to HfO₂, which should shift nothing, yet its vacuum step lies 0.41 ± 0.05 V from that of the stack with no layer, for an unknown cause. So the zero of these shifts is unsure by about that much, and those from the blank were mostly more negative than the measured ones.", "threshold_shift_of_all_cells_V": {"mean": -1.039, "standard_error": 0.156, "cells": 119, "mean_from_the_stack_with_no_layer": -0.634}, "r2SCAN": {"vacuum_step_hafnia_less_silica_eV": 0.134, "slab_gap_eV": 3.794, "highest_filled_state_shares": {"O": 0.95, "Si": 0.0, "Hf": 0.04, "P": 0.0}, "lowest_empty_state_shares": {"O": 0.63, "Si": 0.36, "Hf": 0.0, "P": 0.01}, "threshold_shift_V": -0.834, "largest_force_left_eV_per_angstrom": 0.079, "dopants": {"P": {"effective_coordination_number": 3.79, "oxygen_bond_angstrom": 1.533, "share_of_its_oxygens_on_Si": 0.21, "share_of_its_oxygens_on_Hf": 0.41}}, "Si_O_Si_bridges": 43, "oxygens_on_one_Si": 10, "O_O_bonds": 0}, "structure_from_the_learned_potentials": {"cell_angstrom": [10.5, 10.5, 33.0], "elements": "O O O O O O Si Si O Si Si O Si Si O O O Si O O O O O Si O Si O O O O O O Si O O Si Si Si O Si O O O O Si O O O Si O O Si Si Si O Si O O O Si O Si O O O Si O O O Si O O O Hf O Hf O O Hf O O O O O Hf Hf O O O O O O Hf O Hf O O O O Hf O O O O O O Hf Hf Hf Hf O O Hf O O O Hf Hf O O O Hf O O O Hf Hf Hf O Hf O O O Hf Hf O O Hf O O O O O Hf P O P O O O O O O P P P O O P O O P P O O O P O O O O O O O O P O O O O O O O O P P", "tags": "010010110101110000001111100001100101110110010101000011100010001111111111211221122212122212112112111122211112121122222122212122222121121112112111111111111111111111111111111111111111111111", "positions_angstrom": [[6.141, 8.973, 7.733], [10.317, 4.88, 12.353], [9.391, 1.949, 9.493], [10.166, 5.298, 6.687], [1.218, 7.837, 10.279], [6.963, 2.756, 8.845], [8.328, 3.234, 9.641], [0.394, 1.195, 14.643], [1.742, 6.793, 5.915], [4.688, 9.164, 10.976], [8.683, 5.002, 7.293], [8.694, 0.284, 11.569], [8.746, 5.056, 12.094], [9.981, 2.287, 17.242], [5.403, 3.307, 6.887], [3.148, 7.397, 8.091], [1.824, 9.548, 8.416], [3.17, 6.574, 6.687], [3.683, 3.306, 8.865], [4.172, 9.455, 9.482], [6.406, 7.517, 13.258], [8.861, 4.793, 16.028], [8.341, 6.604, 11.636], [3.021, 3.372, 10.328], [3.679, 6.606, 10.321], [0.199, 6.823, 6.437], [8.494, 9.266, 7.009], [4.538, 7.1, 5.958], [6.724, 8.22, 5.437], [2.753, 2.009, 11.181], [10.268, 4.791, 20.44], [7.877, 6.436, 7.072], [0.592, 8.653, 9.003], [1.642, 4.252, 10.519], [10.077, 9.801, 9.486], [9.012, 0.408, 9.978], [2.504, 7.351, 11.15], [7.269, 8.225, 14.399], [7.638, 0.006, 9.247], [6.778, 7.122, 11.721], [5.898, 2.191, 11.213], [3.407, 5.007, 6.938], [8.854, 4.558, 8.866], [1.955, 6.316, 12.248], [5.357, 8.448, 6.376], [8.188, 7.04, 15.057], [4.016, 9.436, 6.718], [4.305, 1.861, 13.24], [8.147, 7.855, 6.227], [7.968, 3.675, 6.607], [6.979, 1.038, 6.9], [7.304, 10.127, 7.72], [2.74, 2.273, 12.811], [4.82, 5.483, 10.336], [8.117, 9.438, 13.835], [4.506, 4.257, 7.854], [0.11, 7.644, 7.839], [5.345, 5.358, 8.767], [6.042, 5.774, 11.315], [3.329, 9.028, 8.166], [9.567, 7.525, 5.459], [6.842, 2.643, 7.235], [8.239, 3.821, 11.174], [0.162, 2.392, 15.768], [3.402, 8.555, 11.794], [8.262, 0.407, 13.12], [4.163, 4.225, 11.088], [8.314, 2.231, 17.199], [6.102, 8.315, 10.859], [1.403, 4.813, 12.054], [0.81, 10.336, 15.379], [1.615, 1.442, 13.591], [10.387, 3.587, 27.561], [5.289, 8.735, 23.389], [3.743, 8.339, 16.022], [10.385, 10.277, 26.035], [5.136, 9.159, 25.748], [6.899, 1.867, 23.417], [8.803, 8.602, 23.405], [5.135, 6.437, 25.549], [5.136, 3.907, 25.739], [6.884, 3.588, 27.558], [0.805, 1.452, 20.48], [8.635, 9.162, 25.742], [4.851, 1.516, 23.359], [6.885, 5.026, 26.029], [10.388, 6.393, 27.5], [10.383, 1.144, 27.512], [3.581, 3.038, 23.907], [1.635, 9.157, 25.744], [6.884, 4.467, 23.767], [3.348, 7.796, 23.445], [1.635, 7.685, 27.132], [6.982, 7.55, 23.106], [2.599, 0.348, 20.61], [8.636, 3.912, 25.746], [9.847, 4.578, 23.709], [5.276, 4.925, 17.586], [10.349, 3.489, 18.276], [7.07, 10.463, 20.874], [5.143, 1.186, 25.551], [8.636, 6.44, 25.546], [3.382, 8.833, 27.563], [6.936, 9.782, 24.078], [6.956, 8.835, 19.931], [5.145, 7.802, 21.531], [7.144, 7.165, 21.063], [1.636, 2.438, 27.137], [0.038, 5.761, 22.303], [5.135, 7.686, 27.135], [2.091, 5.575, 22.058], [5.422, 10.393, 22.037], [10.388, 5.024, 26.029], [3.386, 6.391, 27.504], [1.64, 6.434, 25.546], [10.384, 8.835, 27.559], [3.385, 10.272, 26.034], [1.387, 10.165, 17.293], [6.885, 6.394, 27.503], [6.886, 8.836, 27.561], [8.637, 1.192, 25.551], [1.694, 9.187, 23.457], [1.637, 3.905, 25.742], [6.137, 8.763, 15.51], [3.387, 3.585, 27.559], [3.386, 5.023, 26.029], [8.635, 7.69, 27.131], [5.137, 2.44, 27.133], [3.388, 1.143, 27.504], [8.492, 2.783, 23.868], [1.632, 1.185, 25.554], [2.442, 9.057, 21.506], [2.398, 9.895, 18.921], [6.886, 10.278, 26.036], [3.17, 3.728, 22.174], [10.312, 9.877, 24.042], [3.627, 10.307, 23.937], [8.636, 2.439, 27.138], [8.573, 9.78, 21.882], [0.4, 7.608, 23.181], [6.89, 1.145, 27.511], [9.627, 1.865, 22.459], [9.017, 7.022, 21.719], [3.29, 7.151, 21.495], [1.444, 7.024, 18.38], [7.735, 10.268, 17.119], [5.958, 4.601, 22.51], [5.862, 1.503, 17.324], [6.948, 6.174, 19.076], [8.026, 4.942, 13.598], [4.432, 6.248, 19.546], [9.451, 1.168, 13.873], [0.04, 0.915, 17.882], [7.423, 1.055, 17.743], [5.169, 8.563, 16.652], [0.588, 1.779, 21.976], [4.401, 0.958, 19.294], [4.117, 5.931, 15.532], [0.629, 4.429, 19.239], [0.527, 5.776, 18.276], [5.085, 10.409, 11.937], [4.547, 0.772, 17.82], [5.55, 6.144, 18.588], [1.818, 6.977, 15.037], [6.759, 1.094, 13.323], [2.72, 6.587, 17.445], [2.949, 6.897, 15.92], [5.402, 3.249, 22.005], [0.8, 8.178, 17.645], [6.434, 5.374, 15.408], [1.207, 3.128, 22.32], [2.034, 4.056, 19.521], [1.393, 0.604, 22.576], [4.617, 5.377, 22.675], [5.558, 7.33, 17.443], [8.015, 5.461, 15.064], [6.808, 5.179, 21.405], [4.69, 3.463, 15.598], [7.434, 1.184, 19.273], [3.541, 1.8, 21.627], [5.067, 9.698, 17.639], [3.349, 0.865, 16.915], [2.243, 3.819, 13.044], [1.926, 7.195, 19.768], [5.132, 4.77, 16.01], [5.522, 1.357, 12.341]]}, "structure_after_r2SCAN": {"cell_angstrom": [10.5, 10.5, 33.0], "elements": "O O O O O O Si Si O Si Si O Si Si O O O Si O O O O O Si O Si O O O O O O Si O O Si Si Si O Si O O O O Si O O O Si O O Si Si Si O Si O O O Si O Si O O O Si O O O Si O O O Hf O Hf O O Hf O O O O O Hf Hf O O O O O O Hf O Hf O O O O Hf O O O O O O Hf Hf Hf Hf O O Hf O O O Hf Hf O O O Hf O O O Hf Hf Hf O Hf O O O Hf Hf O O Hf O O O O O Hf P O P O O O O O O P P P O O P O O P P O O O P O O O O O O O O P O O O O O O O O P P", "tags": "010010110101110000001111100001100101110110010101000011100010001111111111211221122212122212112112111122211112121122222122212122222121121112112111111111111111111111111111111111111111111111", "positions_angstrom": [[6.141, 8.973, 7.733], [10.363, 4.859, 12.331], [9.391, 1.949, 9.493], [10.166, 5.298, 6.687], [1.241, 7.841, 10.274], [6.963, 2.756, 8.845], [8.331, 3.227, 9.637], [0.526, 1.052, 14.65], [1.742, 6.793, 5.915], [4.714, 9.166, 10.976], [8.683, 5.002, 7.293], [8.724, 0.286, 11.57], [8.796, 5.034, 12.062], [10.188, 2.055, 17.258], [5.403, 3.307, 6.887], [3.148, 7.397, 8.091], [1.824, 9.548, 8.416], [3.17, 6.574, 6.687], [3.683, 3.306, 8.865], [4.172, 9.455, 9.482], [6.537, 7.472, 13.276], [9.121, 4.656, 15.885], [8.387, 6.576, 11.588], [3.06, 3.362, 10.34], [3.686, 6.593, 10.314], [0.199, 6.823, 6.437], [8.494, 9.266, 7.009], [4.538, 7.1, 5.958], [6.724, 8.22, 5.437], [2.818, 1.986, 11.172], [10.814, 4.41, 20.468], [7.877, 6.436, 7.072], [0.592, 8.653, 9.003], [1.688, 4.24, 10.531], [10.077, 9.801, 9.486], [9.015, 0.41, 9.982], [2.524, 7.347, 11.153], [7.486, 8.113, 14.397], [7.638, 0.006, 9.247], [6.83, 7.109, 11.72], [6.026, 2.212, 11.276], [3.407, 5.007, 6.938], [8.854, 4.558, 8.866], [1.985, 6.304, 12.245], [5.357, 8.448, 6.376], [8.505, 6.946, 14.912], [4.016, 9.436, 6.718], [4.376, 1.852, 13.238], [8.147, 7.855, 6.227], [7.968, 3.675, 6.607], [6.979, 1.038, 6.9], [7.304, 10.127, 7.72], [2.805, 2.228, 12.804], [4.839, 5.485, 10.341], [8.24, 9.376, 13.816], [4.506, 4.257, 7.854], [0.11, 7.644, 7.839], [5.345, 5.358, 8.767], [6.061, 5.783, 11.311], [3.329, 9.028, 8.166], [9.567, 7.525, 5.459], [6.842, 2.643, 7.235], [8.272, 3.802, 11.159], [0.354, 2.232, 15.784], [3.433, 8.547, 11.79], [8.347, 0.36, 13.142], [4.214, 4.209, 11.086], [8.54, 1.855, 17.144], [6.127, 8.313, 10.885], [1.451, 4.793, 12.068], [0.958, 10.189, 15.361], [1.714, 1.351, 13.568], [11.089, 3.197, 27.563], [5.957, 8.297, 23.361], [4.11, 7.79, 15.952], [11.087, 9.887, 26.038], [5.838, 8.769, 25.75], [7.625, 1.412, 23.386], [9.488, 8.235, 23.376], [5.837, 6.047, 25.551], [5.838, 3.517, 25.741], [7.586, 3.198, 27.56], [1.405, 1.25, 20.459], [9.337, 8.772, 25.745], [5.559, 1.076, 23.369], [7.587, 4.636, 26.031], [11.09, 6.003, 27.503], [11.085, 0.754, 27.514], [4.282, 2.581, 23.967], [2.337, 8.767, 25.746], [7.628, 4.01, 23.778], [3.997, 7.423, 23.376], [2.337, 7.295, 27.134], [7.642, 7.16, 23.061], [3.134, 0.07, 20.571], [9.338, 3.522, 25.749], [10.584, 4.249, 23.733], [5.714, 4.508, 17.596], [10.38, 3.324, 18.255], [7.782, 10.1, 20.932], [5.845, 0.796, 25.554], [9.338, 6.05, 25.548], [4.085, 8.443, 27.565], [7.608, 9.363, 24.061], [7.683, 8.456, 20.022], [5.772, 7.324, 21.481], [7.792, 6.73, 21.064], [2.338, 2.048, 27.139], [0.739, 5.393, 22.293], [5.837, 7.296, 27.137], [2.807, 5.18, 21.958], [6.111, 9.956, 22.013], [11.09, 4.634, 26.031], [4.088, 6.001, 27.507], [2.342, 6.044, 25.549], [11.086, 8.445, 27.562], [4.087, 9.882, 26.036], [1.639, 9.945, 17.273], [7.587, 6.004, 27.506], [7.588, 8.446, 27.563], [9.339, 0.802, 25.554], [2.379, 8.857, 23.435], [2.339, 3.515, 25.745], [6.44, 8.486, 15.625], [4.089, 3.195, 27.562], [4.088, 4.633, 26.032], [9.337, 7.3, 27.133], [5.839, 2.05, 27.136], [4.09, 0.753, 27.506], [9.159, 2.399, 23.897], [2.334, 0.795, 25.556], [3.127, 8.769, 21.45], [2.64, 9.696, 18.883], [7.588, 9.888, 26.038], [3.898, 3.332, 22.276], [11.008, 9.475, 24.042], [4.311, 9.914, 23.922], [9.338, 2.049, 27.14], [9.336, 9.465, 21.896], [1.16, 7.246, 23.085], [7.592, 0.755, 27.514], [10.27, 1.596, 22.428], [9.672, 6.644, 21.757], [3.862, 6.839, 21.428], [1.732, 6.76, 18.384], [8.137, 9.846, 17.134], [6.67, 4.154, 22.546], [6.183, 0.982, 17.198], [7.33, 5.783, 19.09], [8.075, 4.868, 13.542], [4.794, 5.753, 19.571], [9.569, 1.079, 13.883], [0.339, 0.732, 17.912], [7.737, 0.629, 17.714], [5.443, 8.133, 16.701], [1.227, 1.503, 21.966], [4.696, 0.701, 19.166], [4.3, 5.278, 15.637], [0.909, 4.155, 19.094], [0.69, 5.609, 18.307], [5.112, 10.44, 11.887], [4.834, 0.372, 17.721], [5.931, 5.714, 18.63], [2.139, 6.482, 15.021], [6.82, 1.0, 13.346], [2.98, 6.201, 17.472], [3.235, 6.39, 15.947], [6.102, 2.808, 22.034], [1.17, 7.924, 17.592], [6.695, 5.443, 15.48], [1.902, 2.808, 22.361], [2.31, 3.73, 18.983], [1.984, 0.271, 22.514], [5.362, 4.925, 22.812], [5.842, 6.934, 17.527], [8.244, 5.386, 15.0], [7.498, 4.729, 21.422], [5.604, 3.101, 15.478], [7.722, 0.785, 19.235], [4.195, 1.432, 21.629], [5.224, 9.251, 17.696], [3.664, 0.469, 16.777], [2.286, 3.771, 13.035], [2.287, 6.929, 19.748], [5.607, 4.434, 16.016], [5.608, 1.345, 12.365]]}, "run_times": ["melt and quench of 2 cells with the learned potential PET-MAD, 64 runs (186 atoms): 3,452 to 8,199 s each on 4 vCPUs (AMD EPYC, Intel Xeon).", "r²SCAN relaxation, 126 runs (186 atoms): 158 to 898 s each on 16 vCPUs (AMD EPYC, Intel Xeon).", "HSE06 single point, 4 runs (186 atoms): 742 to 1,096 s each on 16 vCPUs (AMD EPYC)."]}